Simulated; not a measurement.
{"what": "Modifying a surface, as before an etch: O replaced by 2 Br, on a rearranged form of bare β-Ga₂O₃(010)", "coverage": "7 exchanges in the cell, which is 5.1 per nm², or 7/2 for each (1×1) cell of the unreconstructed face", "series": "The coverage changes, through 1, 4 and 7 in the cell.", "method": "Plane-wave PAW DFT in our DFT code, with a smooth cutoff centred on 570 eV, a Γ-centred 2×2 mesh, a dipole correction, and Gaussian smearing of 0.02 eV, extrapolated to zero. Slabs and gases were relaxed in r²SCAN+rVV10. RPBE, rev-vdW-DF2 and HSE06 are single points on the r²SCAN+rVV10 structures and lattice, and of those only rev-vdW-DF2 has dispersion. The cell keeps the untreated lattice, so a modified layer can be strained. Energies have no zero-point, thermal or spin–orbit terms, and none is a barrier. Each slab's energy had a search for lower electronic states, spin-polarised ones included (a lighter one in HSE06). Each gas is the lowest of a few shapes, in each functional's own lowest spin, which needn't be the measured ground state.", "starting_surface": "Ga₄₈O₇₂, over 137.4 Å². The slab was cut from the bulk crystal, with 6 planes, of which the lowest 2 are held. Its back is bare and relaxed. All that, and any count in its name, describes the surface as it was first made. A further search with nothing added, on learned potentials and then in DFT, found a rearranged form, which is the start here. Its energy against the first, in eV a cell, is -1.19 in r²SCAN+rVV10, -2.11 in RPBE and -1.30 in rev-vdW-DF2. Back bonds broken: 10 Ga–O. New ones: 14 Ga–O. Atoms other than H, N, O, S and halogens that lie over 1.2 Å from the first places that they best match: 4 Ga (up to 4.7 Å). Its top, from which heights count, lies 1.4 Å above the first form's. A real surface needn't have this form.", "search": "Basin hopping with short anneals, on the learned potentials PET-MAD-XS and PET-MAD-S (1.6), which have no spin, tried 12,718 structures, with the added atoms on the surface, in its bonds and beneath it. From the lowest, 200 more were tried on another learned potential. The lowest from a search that began on the surface as it was first made was a start and a candidate too. The lowest structures with other added elements were also tried here, first on a learned potential. The surface's own atoms could move, but none was added or lost beyond the exchange, which fixes only the net composition. A structure didn't count if a molecule had come off, if two like added atoms had bonded, if one lay among the held atoms, or if it stood over 6 Å above the starting top. DFT calculated 21 of them and relaxed 14, with PET-MAD-S choosing the optimiser's steps. The lowest in this cell needn't be the real surface's form, nor one that it can reach.", "known_errors": "This surface's values haven't been checked against measurements. On elemental metals, r²SCAN+rVV10 overbound 14 measured adatoms by a mean 12% of their bonds (0.41 eV), and RPBE erred by 5%. Against nine measured enthalpies of reactions among main-group gases, the bare electronic energies were off by a mean 2% (0.16 eV) in r²SCAN+rVV10, 8% in RPBE, 5% in rev-vdW-DF2 and 2% in HSE06. Against four of tungsten's fluorides, which also lack spin–orbit coupling, r²SCAN+rVV10 overbound by a mean 7% (0.9 eV). Removal energies haven't been checked against measurements, and aren't etch rates. They can jump by several eV between coverages, with how well the hole heals. Of about 1,600 whose remaining atoms another calculation also reached, a fifth were over 10% lower with the rest in its lowest known form. RPBE's removal energies can be far below the others'. In one test each on Si, TiN and HfO₂, relaxing the slabs in RPBE at its own volume raised them by 1, 5 and 19% (up to 0.65 eV), which closed under a fifth of that difference. A second search, twice as hard and from another seed, ended over 0.05 eV a cell above or below the first in 3 of 78 plain overlayers, and in 33 of 76 rebuilt layers. Those 33 differed by a median 3% of the mean reaction energy (0.04 eV), and four by over 10%. On the same structures and one k-point, VASP differed from our DFT code by a mean 0.7% in both 173 reaction energies (0.01 eV) and 100 removal energies (0.03 eV). Lower structures can still have been missed. A rebuilt layer's shift of levels depends on the structure that its search ended in, which all the methods share. In 76 such layers a second search moved it by a mean 22% (0.24 eV) in r²SCAN+rVV10, and by up to 2 eV, with a change of sign. It moved 78 plain overlayers' shifts by a mean 4%, and seven of those by 0.05 to 0.5 eV.", "lowest_structure_in_r²SCAN+rVV10": "Back bonds broken in the cell, besides those of the atoms that were exchanged: 6. Added atoms that lie beneath a neighbour: 2. Atoms other than H, N, O, S and halogens that lie over 1.2 Å from the starting places that they best match: 5 Ga (up to 4.8 Å; 1 lifted by over 1.5 Å, and at most 2.5). New bonds among the surface's own atoms: 5 Ga–O. These changes count from the rearranged start. Of the back bonds of the surface as it was first made it breaks fewer (5), so some may only undo that rearrangement.", "reaction_energies_eV (negative is downhill)": [{"reaction": "O(surface) + 2 HBr(g) → 2 Br(surface) + H₂O(g)", "mean_from_the_starting_surface": {"r²SCAN+rVV10": -2.04, "RPBE": -1.21, "rev-vdW-DF2": -1.83, "HSE06": -1.72}, "methods_on_its_sign": "they agree", "mean_from_4_to_7_in_the_cell": {"r²SCAN+rVV10": -1.19, "RPBE": -0.38, "rev-vdW-DF2": -1.06, "HSE06": -0.87}}, {"reaction": "O(surface) + Br₂(g) → 2 Br(surface) + 1/2 O₂(g)", "mean_from_the_starting_surface": {"r²SCAN+rVV10": -0.6, "RPBE": 0.2, "rev-vdW-DF2": -0.29, "HSE06": -0.19}, "methods_on_its_sign": "they disagree, though the two with dispersion agree"}], "taking_off_an_atom": {"about": "The energy to take one atom of the surface into the gas, alone or with ligands from within 5 Å. PET-MAD-S ranked up to 12 unlike atoms that have enough within that reach, mostly with only their own and the nearest others, and DFT relaxed what the easiest of those left behind. That had no further search, so each value is an upper bound on its reaction's energy in this cell. A lone atom was taken from a modified site. Bonds and moves are net changes, since a like atom can drop into the hole. Only these products were tried.", "from_this_surface": [{"leaves_as": "GaBr₃(g)", "its_unpaired_electrons_in_r²SCAN+rVV10": 0, "energy_eV": {"r²SCAN+rVV10": 0.85, "RPBE": -0.54, "rev-vdW-DF2": 0.64, "HSE06": 0.05}, "methods_on_the_sign": "they disagree, though the two with dispersion agree", "bonds_cut": {"Ga–Br": 1}, "its_ligands": "It had 3 of its 3 ligands already.", "atoms_tried": 7, "largest_move_of_the_rest_Å": 1.05}]}, "the_modified_layer": {"about": "All in r²SCAN+rVV10, as means over each group. For the surface's own atoms, two numbers are the values before and after the modification. Bonds are judged by distance. A back bond joins two of the starting surface's atoms, other than H and terminal groups, and counts as broken once it's 25% longer or another atom has gone into it. ICOHP (more negative for a stronger covalent bond, and not a bond energy) and the bond order ICOBI come from our DFT code's own, still provisional projection, and compare only between bonds of the same elements. Bader's charges are left out where their basins are in doubt. Löwdin's depend on the projection, and show only trends.", "added_atoms": [{"atoms": "9 Br, bonded to 1 Ga", "height_over_those_Å": 1.62, "Bader_charge_e": -0.49, "Löwdin_charge_e": -0.13, "Br–Ga": {"length_Å": 2.288, "range_Å": [2.25, 2.35], "ICOHP_eV": -6.62, "ICOBI": 0.94}}, {"atoms": "3 Br, bonded to 2 Ga", "height_over_those_Å": 1.35, "Bader_charge_e": -0.48, "Löwdin_charge_e": 0.0, "Br–Ga": {"length_Å": 2.466, "range_Å": [2.38, 2.59], "ICOHP_eV": -4.39, "ICOBI": 0.6}}, {"atoms": "1 Br, bonded to 1 Ga, with at least one of those over 0.6 Å above it", "height_over_those_Å": -0.83, "Bader_charge_e": -0.51, "Löwdin_charge_e": -0.11, "Br–Ga": {"length_Å": 2.36, "ICOHP_eV": -5.25, "ICOBI": 0.75}}, {"atoms": "1 Br, bonded to 2 Ga, with at least one of those over 0.6 Å above it", "height_over_those_Å": -0.52, "Bader_charge_e": -0.5, "Löwdin_charge_e": -0.04, "Br–Ga": {"length_Å": 2.497, "ICOHP_eV": -4.0, "ICOBI": 0.56}}], "lowest_and_highest_added_atom_over_the_starting_top_Å": [-1.94, 3.15], "mean_distance_to_the_nearest_like_added_atom_Å": {"Br": 3.57}, "the_surface's_atoms": [{"atoms": "9 Ga, bonded to 1 Br of the added atoms", "rise_Å": 0.05, "Bader_charge_e": [1.95, 1.85], "change_of_Löwdin_charge_e": -0.2, "back_bonds_an_atom": {"before": 4.7, "kept": 3.1, "broken": 0.3, "lost_in_the_exchange": 1.2, "new": {"O": 0.4}}, "kept_back_bonds": {"to": "O", "length_Å": [1.942, 1.92], "ICOHP_eV": [-4.91, -5.02], "ICOBI": [0.516, 0.517]}}, {"atoms": "1 Ga, bonded to 2 Br of the added atoms", "rise_Å": 0.5, "Bader_charge_e": [1.93, 1.7], "change_of_Löwdin_charge_e": -0.43, "back_bonds_an_atom": {"before": 4.0, "kept": 2.0, "broken": 1.0, "lost_in_the_exchange": 1.0}, "kept_back_bonds": {"to": "O", "length_Å": [1.876, 1.855], "ICOHP_eV": [-5.59, -5.64], "ICOBI": [0.62, 0.597]}}, {"atoms": "1 Ga, bonded to 3 Br of the added atoms", "rise_Å": 0.7, "Bader_charge_e": [1.88, 1.56], "change_of_Löwdin_charge_e": -0.55, "back_bonds_an_atom": {"before": 4.0, "kept": 1.0, "broken": 1.0, "lost_in_the_exchange": 2.0}, "kept_back_bonds": {"to": "O", "length_Å": [1.915, 1.858], "ICOHP_eV": [-4.46, -5.43], "ICOBI": [0.471, 0.596]}}, {"atoms": "1 lifted Ga, bonded to 4 Br of the added atoms", "rise_Å": 2.47, "Bader_charge_e": [1.88, 1.41], "change_of_Löwdin_charge_e": -0.69, "back_bonds_an_atom": {"before": 4.0, "kept": 0.0, "broken": 1.0, "lost_in_the_exchange": 3.0}}], "broken_back_bonds_in_the_cell": 6}, "levels_eV": {"about": "The edges are the highest filled and lowest empty levels on the mesh, from the vacuum over the top face. The whole slab's are often states of its untreated back, so the upper half's take only levels with a third or more of their weight above about the starting slab's middle, and can jump by 1 eV or more as a level crosses that share. They are a thin slab's, which may be surface states, and aren't the bulk's ionisation energy or electron affinity.", "edges": {"r²SCAN+rVV10": {"before": {"whole_slab": [-7.34, -5.38], "upper_half": [-7.34, -4.66]}, "after": {"whole_slab": [-7.34, -5.39], "upper_half": [-7.34, -4.33]}}, "HSE06": {"before": {"whole_slab": [-8.12, -5.04], "upper_half": [-8.12, -4.31]}, "after": {"whole_slab": [-7.87, -5.06], "upper_half": [-7.87, -4.01]}}}, "rise_of_the_vacuum_level_over_the_held_atoms'_potential": {"r²SCAN+rVV10": 0.07, "RPBE": 0.1, "rev-vdW-DF2": -0.02, "HSE06": 0.08}}, "other_structures": {"others_that_r²SCAN+rVV10_relaxed_to_within_0.01_to_0.2_eV_a_cell": 1, "some_with_other_sites_or_bonds (which needn't be the next lowest)": [{"r²SCAN+rVV10_energy_above_this_one_eV_a_cell": 0.29, "added_atoms": "7 Br bonded to 2 Ga; 6 Br bonded to 1 Ga; 1 Br bonded to 2 Ga, with at least one of those over 0.6 Å above it. Broken bonds of the surface's own: 5. New ones: 5."}, {"r²SCAN+rVV10_energy_above_this_one_eV_a_cell": 0.96, "added_atoms": "9 Br bonded to 2 Ga; 5 Br bonded to 1 Ga. Broken bonds of the surface's own: 0."}]}, "structure": {"about": "Relaxed in r²SCAN+rVV10, in Cartesian Å, and without its 60 deepest atoms.", "cell": [[11.595, 0.0, 0.0], [-2.913, 11.854, 0.0], [0.0, 0.0, 27.0]], "added": ["Br 1.41 2.87 14.30", "Br 4.32 5.48 14.30", "Br 7.49 7.41 13.05", "Br 4.83 2.12 12.49", "Br -0.94 11.47 12.07", "Br 9.32 4.13 12.03", "Br 6.07 11.69 11.81", "Br -0.60 7.62 11.79", "Br 2.72 10.57 11.21", "Br 2.60 4.43 11.06", "Br 5.96 5.16 10.64", "Br -0.01 2.10 10.31", "Br 8.35 9.56 10.18", "Br 4.15 7.76 9.22"], "others": ["Ga 3.29 3.70 13.33", "Ga 8.86 6.44 11.56", "Ga 9.62 0.82 9.88", "Ga 4.11 2.83 9.83", "Ga -0.49 11.53 9.83", "O 8.77 6.00 9.75", "Ga 8.77 4.05 9.55", "O 2.84 1.55 9.52", "O 8.48 2.21 9.52", "O 5.74 1.97 9.51", "Ga 5.77 0.14 9.48", "O 0.24 9.82 9.45", "Ga -0.12 7.95 9.43", "O 0.75 6.14 9.37", "Ga 2.30 6.64 8.40", "Ga 5.76 4.91 8.32", "O 7.19 0.05 8.26", "O 7.04 11.81 8.25", "O -1.49 11.78 8.25", "Ga 8.58 7.05 8.24", "O 4.23 3.91 8.23", "Ga 0.08 4.84 8.21", "Ga 1.47 1.87 8.19", "O 1.51 11.77 8.16", "O 10.02 4.11 8.15", "Ga 7.16 2.04 8.15", "Ga 7.32 9.91 8.10", "O 7.40 4.01 8.09", "O -1.37 7.85 8.07", "O 1.55 3.78 8.02", "O 7.03 7.99 7.99", "Ga 1.34 9.93 7.92", "O 1.22 8.06 7.91", "O 2.81 5.92 6.79", "O 5.74 5.90 6.76", "O 0.14 1.86 6.74", "Ga 4.30 10.87 6.72", "Ga 10.11 1.03 6.71", "Ga 2.98 4.00 6.70", "O 5.84 9.79 6.70", "O 8.58 6.00 6.69", "Ga -1.50 10.86 6.66", "Ga 4.39 1.04 6.66", "O 2.76 9.86 6.65", "O 5.94 2.02 6.65", "O 8.52 9.92 6.64", "O 0.04 5.88 6.64", "O 8.58 2.10 6.64", "O 2.80 2.00 6.63", "Ga 8.80 4.10 6.58", "Ga 5.81 7.79 6.54", "Ga -0.17 7.77 6.51", "O 0.03 9.82 6.50"]}, "run_times": ["r²SCAN+rVV10 relaxation of the starting surface in our DFT code, with other functionals' single points, 2 runs (120 atoms): 892 to 924 s each on 16 vCPUs (AMD EPYC, Intel Xeon 6975P-C).", "r²SCAN+rVV10 relaxations of a gas in our DFT code, with other functionals' single points, 5 runs (2 to 4 atoms): 138 to 800 s each on 8 vCPUs (AMD EPYC, Intel Xeon).", "relaxations with the treatment undone, on the learned potential PET-MAD-S (1.6): 127 s on 16 vCPUs (AMD EPYC).", "HSE06 single points in our DFT code, from r²SCAN+rVV10's states, 2 runs (120 to 127 atoms): 2,570 to 2,729 s each on 32 vCPUs (Intel Xeon).", "basin hopping on the learned potentials PET-MAD-XS and PET-MAD-S (1.6), 2 runs (127 atoms): 3,730 to 4,645 s each on 16 vCPUs (AMD EPYC).", "random changes to structures, with no calculation: 7 s on 4 vCPUs (AMD EPYC).", "relaxations with a learned potential, and not DFT, 2 runs (127 atoms): 3 to 24 s each on one shared H100.", "r²SCAN+rVV10 relaxations of a coverage's candidates in our DFT code, with other functionals' single points (127 atoms): 8,748 s on 16 vCPUs (AMD EPYC 9755).", "r²SCAN+rVV10 relaxations of the surfaces that products leave behind, in our DFT code, with other functionals' single points (123 atoms): 1,138 s on 16 vCPUs (Intel Xeon)."]}